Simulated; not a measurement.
{"molecule": "GeMeF2", "what": "The cross section and rate for the ionisation of difluoro(methyl)germanium by electrons, with its polarisability, in the gas", "formula": "CH3F2Ge", "ligands": {"Me": "methyl"}, "about": "Each species is calculated as one molecule in vacuum, in its lowest form found. Molecules are chosen to fill series, and some have never been made.", "series": ["The ions of MMeF2, in the gas", "The ions of GeF2X, in the gas", "The ions of GeMeX2, in the gas", "The ions of GeMeₙF2, in the gas", "The ions of GeMe₃₋ₙFₙ, in the gas", "The ions of GeMeFₙ, in the gas"], "method": {"structure": "The lowest form found of the neutral, a doublet, from starts that the learned potential OrbMol-v2 proposed. It was relaxed in ωB97X-D3(BJ), in PySCF.", "cross_section": "The binary-encounter-Bethe (BEB) model of Kim and Rudd (Phys. Rev. A 50, 3954), a formula with no fitted constant, on the binding and kinetic energies of Hartree–Fock orbitals from PySCF 2.15.1. Those are in def2-TZVP. The level with the largest share (95%) of the orbital that ωB97X-D3(BJ)'s ion lacks is moved to ωB97M-V's vertical ionisation energy, as is any that lies above that, and the others keep Hartree–Fock's energies, which are often too deep. The rates depend strongly on those levels, so they're rougher than the peak. It's the total over all the ions that a collision gives, but leaves out excitation followed by autoionisation. Orbitals of like energies are listed together. Atoms beyond Ne have that basis uncontracted, and SBKJC core potentials, after Huo and Kim (Chem. Phys. Lett. 319, 576). Ionisation from those cores is left out.", "on_G₀W₀'s_levels": "The same sum, on ωB97X-D3(BJ)'s orbitals in that basis, with their binding energies from PySCF's G₀W₀ (density-fitted, by analytic continuation), and with no level moved. Each estimates a band of the photoelectron spectrum, without spin–orbit coupling, though beyond about 20 eV a real band often breaks up into satellites. Levels that DFT puts deeper than 40 eV only keep DFT's energies, and are marked so. A level's make-up is Löwdin's, in the free atoms' orbitals. Each spin has levels of its own, which only roughly stand for the ion's multiplets.", "dipole_and_polarisability": "ωB97M-V without its VV10 term, in PySCF, with all electrons in x2c-TZVPPall and diffuse functions. The polarisability is the electronic part alone, from the dipole in small static fields."}, "checks_against_measurements": ["On 13 measured peak cross sections of main-group molecules (etchants, CO2 and halides of Si, Ga, Ge and Sn), BEB on Hartree–Fock's levels is off by a mean of 1.54 Å² (20.6%), and it misses the limits that were set beforehand (20% in values, 50% in their differences, and 85% of those with the right sign). Its mean signed error is -9.8%, and its largest is 3.71 Å². Its differences between related molecules are 38% off, and 10 of the 11 that are clearly not zero have the right sign. On those 13, BEB on G₀W₀'s levels is off by 22.7%, and misses the limits too. On 7 more (alcohols, oxides of nitrogen and C2H2), which are too few to judge, the two are off by 12.5% and 20.6%, or 16.1% and 19.5% with a rough value for SiMe4.", "The rates, and the cross sections away from the peak, aren't checked.", "On 240 measured photoelectron bands up to 20 eV, of 50 small closed-shell molecules with no metal (matched in order), G₀W₀ is off by a mean of 0.24 eV (1.6%) and at most 1.0 eV, which passes the limit of 3% that was set beforehand. On 58 measured first bands of closed shells, many with heavy atoms, G₀W₀ is off by a mean of 0.15 eV (1.3%) and at most 0.5 eV, which passes the limit of 3% that was set beforehand. Radicals' aren't checked.", "On 16 measured polarisabilities (of hydrides, halides, three metallocenes and OsO4), ωB97M-V is off by a mean of 0.31 Å³ (3.6%), which passes the limit of 6% that was set beforehand, as do its trends. It had no case like this one, so this counts as unchecked."], "vertical_ionisation_energy_eV": {"ωB97M-V": 9.42, "PBE0-D3(BJ)": 9.46, "r²SCAN-D4": 9.44, "B2GP-PLYP-D3(BJ)": 9.43, "CCSD(T)": 9.45}, "Hartree–Fock_orbitals_[binding_eV,kinetic_eV,electrons]": [[10.4, 28.6, 1, "moved to the ionisation energy"], [13.3, 37.7, 1], [14.6, 45.1, 1], [16.1, 34.1, 3], [16.3, 30.9, 1], [16.5, 82.4, 3], [17.2, 75.6, 3], [17.7, 72.9, 3], [18.1, 75.1, 1], [20.1, 58.9, 1], [20.9, 53.3, 1], [26.4, 31.9, 1], [27.0, 32.8, 1], [41.9, 103.3, 4], [306.3, 435.9, 2], [714.6, 1013.4, 4]], "BEB_cross_section_Å²": {"10 eV": 0.0463, "12 eV": 0.214, "15 eV": 0.494, "20 eV": 1.62, "30 eV": 4.0, "50 eV": 6.3, "70 eV": 7.07, "100 eV": 7.23, "200 eV": 6.17, "500 eV": 3.85, "1000 eV": 2.39}, "its_peak": {"eV": 92, "Å²": 7.25}, "BEB_rate_coefficient_for_Maxwellian_electrons_m³_per_s": {"kT = 2 eV": {"value": 1.1e-16, "with_the_methods'_highest_and_lowest_ionisation_energies": [1.1e-16, 1.1e-16]}, "kT = 3 eV": {"value": 8.7e-16, "with_the_methods'_highest_and_lowest_ionisation_energies": [8.6e-16, 8.7e-16]}, "kT = 5 eV": {"value": 6.3e-15, "with_the_methods'_highest_and_lowest_ionisation_energies": [6.3e-15, 6.3e-15]}, "kT = 10 eV": {"value": 3.9e-14, "with_the_methods'_highest_and_lowest_ionisation_energies": [3.9e-14, 3.9e-14]}}, "on_G₀W₀'s_levels": {"G₀W₀_levels_[binding_eV,kinetic_eV,electrons,make-up]": [[9.7, 33.9, 1, "38% Ge 4p, 22% Ge 4s"], [12.8, 50.9, 1, "40% F 2p, 39% C 2p"], [13.5, 58.3, 1, "51% F 2p, 32% C 2p"], [14.4, 85.5, 3, "98% F 2p"], [14.7, 82.3, 1, "95% F 2p"], [14.8, 67.9, 1, "74% F 2p"], [15.2, 48.8, 1, "37% F 2p, 36% C 2p"], [15.2, 67.0, 2, "74% F 2p"], [15.4, 46.0, 1, "40% C 2p, 33% F 2p"], [15.4, 65.5, 1, "73% F 2p"], [15.5, 33.9, 1, "48% C 2p, 28% H 1s"], [15.8, 37.3, 1, "42% C 2p, 24% H 1s"], [16.0, 57.3, 1, "56% F 2p, 22% C 2p"], [16.2, 63.3, 1, "66% F 2p"], [18.3, 53.6, 1, "55% F 2p, 24% Ge 4s"], [18.7, 48.9, 1, "48% F 2p, 30% Ge 4s"], [23.7, 33.1, 2, "50% C 2s, 35% H 1s"], [35.8, 104.5, 3, "89% F 2s"], [36.3, 100.9, 1, "86% F 2s"], [280.3, 435.5, 2, "99% C 1s", "DFT's"], [673.0, 1012.9, 4, "100% F 1s", "DFT's"]], "BEB_cross_section_Å²": {"10 eV": 0.0232, "12 eV": 0.166, "15 eV": 0.493, "20 eV": 2.09, "30 eV": 4.75, "50 eV": 7.26, "70 eV": 8.07, "100 eV": 8.21, "200 eV": 6.96, "500 eV": 4.32, "1000 eV": 2.68}, "its_peak": {"eV": 90, "Å²": 8.24}, "BEB_rate_coefficient_for_Maxwellian_electrons_m³_per_s": {"kT = 2 eV": 1e-16, "kT = 3 eV": 9.6e-16, "kT = 5 eV": 7.5e-15, "kT = 10 eV": 4.6e-14}, "agreement": "Its first level, at 9.66 eV, is 2% above ωB97M-V's vertical ionisation energy. Its peak is 14% above that on Hartree–Fock's levels, and its rate at kT = 3 eV is 11% above theirs."}, "in_ωB97M-V": {"dipole_moment_D": 3.37, "mean_polarisability_Å³": 6.64}, "atoms_in_ωB97X-D3(BJ)_Å": "Ge 0.000 0.000 0.000; C 0.353 0.373 -1.894; H -0.580 0.615 -2.400; H 1.031 1.228 -1.912; H 0.823 -0.496 -2.354; F -0.530 1.497 0.721; F 1.546 -0.278 0.758", "run_times": ["ωB97X-D3(BJ) relaxations of a neutral species, with its vibrations, and its single points in four functionals and with spin–orbit coupling, and its ions at that structure, its Hartree–Fock orbitals and its dipole in small fields, in PySCF (7 atoms): 330 s on 4 vCPUs (AMD EPYC).", "ωB97X-D3(BJ) single points of a neutral and its cation, with the neutral's Hartree–Fock orbitals and G0W0 levels, in PySCF (7 atoms): 62 s on 4 vCPUs (Intel Xeon)."]}